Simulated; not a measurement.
{"formula": "ZnScVO4", "space_group": "C2/m", "property": "Bader charges", "method": {"name": "r²SCAN+U (U = 1 eV on V), with Bader's analysis of the density", "program": "our DFT code", "known_error": "In our tests on over 100 crystals, our DFT code's and VASP's mean charges of an element differed by 0.01 e in the median, and by about 0.3 e at most, in perchlorates, where our DFT code's match a calculation with all the electrons."}, "notes": ["A Bader charge is not an oxidation state: in a salt it's usually smaller, and in an alloy it also counts how the atoms share the space.", "Our own script averages the atoms' charges, and gives any maximum of the density on a bond between two like atoms of a non-metal or metalloid to those atoms.", "The remaining notes are on the crystal's structure and ground state.", "In our tests on oxides, the gap in r²SCAN with a U missed measured ones by 0.5 eV on average, and was about as often too wide as too narrow.", "r²SCAN+U can choose the wrong magnetic order, or give one to a crystal that really has none.", "With a U, an order of the d orbitals can distort a crystal far more than it really does."], "structure": {"cell": {"a": 10.495, "b": 5.975, "c": 6.16, "beta": 125.52}, "sites": [["Zn", "4i", 0.3753, 0, 0.6229], ["Sc", "2a", 0, 0, 0], ["Sc", "2c", 0, 0, 0.5], ["V", "4e", 0.25, 0.25, 0], ["O", "4i", 0.2441, 0, 0.2268], ["O", "4i", 0.2455, 0, 0.7694], ["O", "8j", 0.0157, 0.2362, 0.7647]], "relaxed_in": "r²SCAN+U (U = 1 eV on V)", "starting_structure": "a calculated one from the Alexandria database"}, "values": {"mean_charges_e": {"Zn": 1.34, "Sc": 2.07, "V": 1.93, "O": -1.33}, "mean_basin_volumes_Å3": {"Zn": 11.0, "Sc": 8.1, "V": 7.9, "O": 12.9}}, "ground_state": {"method": "r²SCAN+U", "program": "our DFT code", "energy_above_hull_meV_per_atom": 30, "magnetic_order": "antiferromagnetic"}, "notes_on_the_results": {"notes": ["The remaining notes are on the crystal's structure and ground state.", "The crystal's structure is within 0.1 Å of space group Imma.", "The crystal's relaxation began in space group Imma with 14 atoms in the primitive cell, and didn't keep that symmetry."]}, "run_times": {"this_property": ["Our DFT code, r²SCAN+U single point with Bader charges (28 atoms, 144 k-points, spin-polarised): 74 s on 16 vCPUs (AMD EPYC)."]}}